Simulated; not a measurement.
{"formula": "Sc3Ir2", "space_group": "P-3m1", "property": "relaxed structure and formation energy", "method": {"name": "r²SCAN", "program": "dft", "known_error": "On alloys and other crystals with few anions or none in our tests, it missed measured formation enthalpies by 0.05 eV per atom and volumes by 1.5% on average. Its competing phases and elements may have used any of our builds. Put on one zero, their energies agreed within 0.13 meV per atom in nine of ten, but about one magnetic run in fifty ended in another state."}, "notes": ["A learned potential took the relaxation's first steps, and DFT finished it. No distortion of lower symmetry was looked for, except any that an order of spins or orbitals brings, so the crystal may be unstable against one.", "The values with spin–orbit coupling rest on a further run, with no atom moved. All the others leave it out.", "The hull is built from a list of measured and predicted phases of these elements, in the same method. Most of those were relaxed by a learned potential and then loosely by DFT, which in a few left the potential's cell as it was.", "In our tests the cohesive energies of 22 transition metals missed by 0.4 eV per atom on average, and a compound carries its elements' errors in proportion.", "The states at the Fermi level are averaged over about 0.1 eV.", "A label such as Sc1 counts that element's sites, in the structure's order.", "The formation energy is relative to hcp Sc (ferromagnetic in r²SCAN, unlike the real metal; the moments lower that metal by about 40 meV per Sc atom) and fcc Ir.", "Our list of phases has no other structure of this formula, so none was compared."], "structure": {"cell": {"a": 4.481, "c": 5.605}, "sites": [["Sc", "1a", 0, 0, 0], ["Sc", "2d", "1/3", "2/3", 0.3404], ["Ir", "2d", "1/3", "2/3", 0.8346]], "relaxed_in": "r²SCAN", "before_relaxation": {"source": "a calculated one from the Alexandria database", "space_group": "P-3m1", "cell": {"a": 4.498, "c": 5.643}, "sites": [["Sc", "1a", 0, 0, 0], ["Sc", "2d", "1/3", "2/3", 0.3409], ["Ir", "2d", "1/3", "2/3", 0.8337]]}}, "values": {"formation_energy_eV_per_atom": -0.93, "energy_above_hull_meV_per_atom": 31, "cohesive_energy_eV_per_atom": 6.2, "band_gap_eV": 0.0, "states_at_fermi_level_per_eV_per_atom": 0.68, "unenhanced_sommerfeld_coefficient_mJ_per_K2_per_mol_of_atoms": 1.61, "density_g_per_cm3": 8.85, "volume_Å3_per_atom": 19.49, "magnetic_order": "none", "formation_energy_with_spin_orbit_eV_per_atom": -0.92, "band_gap_with_spin_orbit_eV": 0.0, "states_at_fermi_level_with_spin_orbit_per_eV_per_atom": 0.58, "dimensions_of_bonding": 3, "is_polar": false, "nearest_neighbours_Å": {"Sc–Ir": 2.75}, "neighbours": {"Sc1": "6 Ir at 2.75 Å and 6 Sc at 3.21 Å", "Sc2": "5 Ir (4 at 2.77 and 1 at 2.84 Å) and 6 Sc (3 at 3.15 and 3 at 3.21 Å)", "Ir": "8 Sc (3 at 2.75, 4 at 2.77 and 1 at 2.84 Å) and 3 Ir at 3.18 Å"}, "lowest_mixture_of_other_formulas": [{"formula": "ScIr", "space_group": "Pm-3m", "share_of_atoms": 0.571, "formation_energy_eV_per_atom": -1.122, "structure_is_from": "the Materials Project"}, {"formula": "Sc11Ir4", "space_group": "Fm-3m", "share_of_atoms": 0.429, "formation_energy_eV_per_atom": -0.746, "structure_is_from": "the Materials Project"}], "energy_above_that_mixture_meV_per_atom": 31}, "notes_on_the_results": {"notes": ["The relaxed crystal is itself among the listed phases, one from Alexandria.", "No lower state came from starting with parallel or opposed spins."]}, "run_times": {"relaxation_and_ground_state": ["The learned potential PET-MAD, first guess at the structure, which DFT may not use (5 atoms): 23 s on 4 vCPUs (Intel Xeon).", "r²SCAN single point, 12 runs: from 7 s (5 atoms, 448 k-points, light settings) to 17 s (10 atoms, 243 k-points, spin-polarised, light settings) on 4 vCPUs (AMD EPYC), summing to 2.1 min.", "r²SCAN single point (10 atoms, 256 k-points, spin-polarised, light settings): 14 s on 16 vCPUs (AMD EPYC).", "r²SCAN relaxation (5 atoms, 448 k-points, 6 steps): 14 s on 4 vCPUs (AMD EPYC).", "r²SCAN single point with band energies (5 atoms, 525 k-points, bands at 231 k-points): 16 s on 4 vCPUs (AMD EPYC).", "r²SCAN single point with density of states (5 atoms, 240 k-points, 1,920-point k-mesh for the density of states): 9 s on 4 vCPUs (AMD EPYC).", "r²SCAN+SOC single point with density of states (5 atoms, 240 k-points, 1,920-point k-mesh for the density of states): 13 s on 16 vCPUs (AMD EPYC).", "Together these used 20 vCPU-minutes."]}}